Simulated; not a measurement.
{"formula": "KNbWO6", "space_group": "Ima2", "property": "band gap under pressure", "method": {"name": "r²SCAN, from cells of slightly less and more volume with the shape and atoms relaxed, at 0 K", "program": "dft", "known_error": "In our tests of r²SCAN on nine mostly stiff crystals without moments, the gap's dE/d ln V was on average 1.0 eV from the measured one and its dE/dP 7 meV per GPa, though a soft crystal's error per GPa can be many times that."}, "notes": ["The slopes leave out spin–orbit coupling, which can change them.", "The remaining notes are on the crystal's structure and ground state.", "In a wide-gap oxide of Ti, V, Nb, Ta, Mo or W, the gap in r²SCAN is typically 0 to 15% below the measured edge of absorption, by our tests.", "With spin–orbit coupling a gap in r²SCAN is usually too narrow, so it needn't be nearer the real one than the gap without."], "caution": "Some of these results are doubtful; see the notes after them.", "values": {"gap_slope_with_pressure_meV_per_GPa": null, "gap_slope_with_log_volume_eV": null, "least_direct_gap_slope_with_log_volume_eV": 0.67, "hydrostatic_bulk_modulus_GPa": 82.8}, "structure": {"cell": {"a": 7.332, "b": 10.204, "c": 7.603}, "sites": [["K", "4b", 0.25, 0.1635, 0], ["Nb", "4a", 0, 0, 0.3838], ["W", "4b", 0.25, 0.7521, 0.6549], ["O", "4b", 0.25, 0.067, 0.3584], ["O", "4b", 0.25, 0.6815, 0.369], ["O", "8c", 0.0676, 0.6295, 0.6822], ["O", "8c", 0.0697, 0.63, 0.0498]], "relaxed_in": "r²SCAN", "starting_structure": "a calculated one from the Materials Project"}, "ground_state": {"method": "r²SCAN", "program": "dft", "energy_above_hull_meV_per_atom": 0, "band_gap_eV": 3.68, "band_gap_with_spin_orbit_eV": 3.57, "magnetic_order": "none"}, "notes_on_the_results": {"notes": ["With 2% less and more volume (steps of 0.02 in ln V), and the shape and atoms relaxed, the pressure changes by +1.76 and −1.55 GPa, which is a bulk modulus of 82.8 GPa. Each 1% of volume changes a by 0.24%, b by 0.18% and c by 0.57%.", "The r²SCAN gap changes by −14 meV when squeezed and by +2 meV when stretched. Those make no single slope, as the bottom of the conduction bands moves to another k-point when squeezed. The squeezed side alone gives a dE/d ln V of 0.72 eV and the stretched side 0.08, and neither counts as a result.", "The least direct gap changes by −12 meV when squeezed and by +14 meV when stretched, so its dE/d ln V is 0.67 eV and its dE/dP is −8.0 meV per GPa.", "Its elastic constants didn't settle whether the structure is mechanically stable, and these results are for it with its symmetry kept.", "A slope of under 1 eV in the volume is within the method's error, so even its sign is unsure.", "The remaining notes are on the crystal's structure and ground state.", "The crystal's relaxation moved far from the starting structure."]}, "run_times": {"this_property": ["r²SCAN relaxation in a fixed cell, 8 runs (18 atoms, 5×5×5 k-mesh): from 23 s (5 steps) to 64 s (7 steps) on 16 vCPUs (Intel Xeon), summing to 4.4 min.", "r²SCAN single point with band energies, 3 runs (18 atoms): from 24 s (3×3×3 k-mesh, bands at 21 k-points) to 26 s (45 k-points, bands at 21 k-points) on 4 vCPUs (Intel Xeon), summing to 76 s.", "Together these used 76 vCPU-minutes."]}}